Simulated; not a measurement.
{"formula": "Tl3Mn2SnF9", "space_group": "P-3m1", "property": "effective masses", "method": {"name": "r²SCAN+U without spin–orbit coupling or phonons, as the bare bands' conductivity masses, averaged over each edge's carriers at 300 K", "program": "The DFT code and BoltzTraP2 26.3.1"}, "notes": ["A carrier's mass is the harmonic mean over directions.", "The distance to the next band is the least at one k-point, among the states within 0.1 eV of the edge.", "Spin–orbit coupling on its heavy atoms can change the masses markedly.", "The moments are held in their order, which a real crystal may have lost at 300 K. Another order, even of nearly the same energy, can halve or double a heavy mass.", "These masses can depend strongly on the U, and with the same U two codes differed by a quarter in one of our tests. Real carriers in such a crystal may hop as small polarons, which are left out.", "The remaining notes are on the crystal's structure and ground state.", "In our tests on five chlorides and bromides, the gap in r²SCAN with a U was up to 1.5 eV too narrow. We have tested no fluoride, whose gap may be several eV too narrow.", "With spin–orbit coupling a gap in r²SCAN+U is usually too narrow, so it needn't be nearer the real one than the gap without.", "r²SCAN+U can choose the wrong magnetic order, or give one to a crystal that really has none."], "caution": "Some of these results are doubtful; see the notes after them.", "values": {"electron_mass_mₑ": 0.91, "electron_masses_by_direction_mₑ": {"in the ab plane": 1.0, "along c": 0.74}, "electron_density_of_states_mass_mₑ": 1.5, "effective_density_of_conduction_states_at_300_K_per_cm3": 4.5e+19, "conduction_bottom_at": "H", "distance_to_the_next_conduction_band_of_its_spin_eV": 0.19, "hole_mass_mₑ": 3.8, "hole_masses_by_direction_mₑ": {"in the ab plane": 2.8, "along c": 13}, "hole_density_of_states_mass_mₑ": 5.0, "effective_density_of_valence_states_at_300_K_per_cm3": 2.8e+20, "valence_top_at": "K", "distance_to_the_next_valence_band_of_its_spin_eV": 0.62}, "structure": {"cell": {"a": 6.123, "c": 7.779}, "sites": [["Tl", "1a", 0, 0, 0], ["Tl", "2d", "1/3", "2/3", 0.3047], ["Mn", "2d", "1/3", "2/3", 0.8445], ["Sn", "1b", 0, 0, 0.5], ["F", "3e", 0.5, 0, 0], ["F", "6i", 0.1715, 0.8285, 0.6918]], "relaxed_in": "r²SCAN+U (U = 1.7 eV on Mn)", "starting_structure": "a calculated one from the Alexandria database"}, "ground_state": {"method": "r²SCAN+U", "program": "dft", "energy_above_hull_meV_per_atom": 59, "magnetic_order": "antiferromagnetic"}, "notes_on_the_results": {"on_the_method": {"known_error": "We have no test on magnets or on bands as narrow as its holes', whose masses depend strongly on the functional and the U, and whose real carriers often hop as small polarons."}}, "run_times": {"this_property": ["r²SCAN+U single point with band energies, 5 runs (15 atoms, 144 k-points, spin-polarised): from 17 s (bands at 38 k-points) to 1.8 min (bands at 320 k-points) on 16 vCPUs (Intel Xeon), summing to 5.0 min.", "BoltzTraP2, band interpolation and Boltzmann transport (15 atoms, 6 bands, 402 irreducible k-points): 5 s on 4 vCPUs (Intel Xeon).", "Together these used 80 vCPU-minutes."]}}